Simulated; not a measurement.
{"formula": "PdZnInGa", "space_group": "Cm", "property": "Bader charges", "method": {"name": "r²SCAN, with Bader's analysis of the density", "program": "our DFT code", "known_error": "In our tests on over 100 crystals, our DFT code's and VASP's mean charges of an element differed by 0.01 e in the median, and by about 0.3 e at most, in perchlorates, where our DFT code's match a calculation with all the electrons."}, "notes": ["A Bader charge is not an oxidation state: in a salt it's usually smaller, and in an alloy it also counts how the atoms share the space.", "Our own script averages the atoms' charges, and gives any maximum of the density on a bond between two like atoms of a non-metal or metalloid to those atoms.", "Electrons between the atoms, as in an electride, count as an atom's unless the density has a maximum there."], "values": {"mean_charges_e": {"Pd": -0.71, "Zn": 0.13, "In": 0.41, "Ga": 0.17}, "mean_basin_volumes_Å3": {"Pd": 19.4, "Zn": 14.7, "In": 19.7, "Ga": 17.2}}, "structure": {"cell": {"a": 8.61, "b": 3.385, "c": 6.102, "beta": 127.11}, "sites": [["Pd", "2a", 0, 0, 0], ["Zn", "2a", 0.3671, 0, 0.19], ["In", "2a", 0.7513, 0, 0.4499], ["Ga", "2a", 0.6148, 0, 0.7866]], "relaxed_in": "r²SCAN", "starting_structure": "a calculated one from the Alexandria database"}, "ground_state": {"method": "r²SCAN", "program": "our DFT code", "energy_above_hull_meV_per_atom": 96, "magnetic_order": "none"}, "notes_on_the_results": {"notes": ["The remaining notes are on the crystal's structure and ground state.", "The crystal's relaxation began in space group P1 with 4 atoms in the primitive cell, and ended within 0.03 Å of the higher symmetry of space group Cm."]}, "run_times": {"this_property": ["Our DFT code, r²SCAN single point with Bader charges (4 atoms, 3,080 k-points): 63 s on 16 vCPUs (Intel Xeon)."]}}